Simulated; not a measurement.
{"formula": "TaRh2Zn", "space_group": "Fm-3m", "property": "plasma frequency and Fermi velocity", "method": {"name": "r²SCAN", "program": "The DFT code and BoltzTraP2 26.3.1", "known_error": "In our tests on 28 metals, its plasma frequencies missed the measured ones by 13% in the median and were mostly too high, most of all in the magnets Fe and FeSn, at 1.7 and 2.6 times the measured."}, "notes": ["BoltzTraP2 interpolated the bands from 286 irreducible k-points. The sums over the Fermi surface are at 300 K, without spin–orbit coupling. The plasma frequency is Drude's, unscreened. All electrons are taken to have one mean free path λ, which isn't calculated. Correlations that make electrons heavier are left out."], "caution": "The crystal's structure or ground state is in some doubt; see the notes after the results.", "structure": {"cell": {"a": 6.156}, "sites": [["Ta", "4a", 0, 0, 0], ["Rh", "8c", 0.25, 0.25, 0.25], ["Zn", "4b", 0.5, 0.5, 0.5]], "relaxed_in": "r²SCAN", "starting_structure": "a calculated one from the Open Quantum Materials Database"}, "values": {"plasma_frequency_eV": 3.9, "rms_fermi_velocity_1e5_m_per_s": 3.54, "resistivity_times_mean_free_path_1e-16_ohm_m2": 12.4}, "ground_state": {"method": "r²SCAN", "program": "dft", "energy_above_hull_meV_per_atom": 50, "magnetic_order": "none"}, "notes_on_the_results": {"notes": ["On their own k-mesh, these sums have 0.68 states per eV and atom at the Fermi level.", "The remaining notes are on the crystal's structure and ground state.", "The crystal lies 50 meV per atom above another structure of this formula, one from OQMD in space group I4/mmm."]}, "run_times": {"this_property": ["r²SCAN single point with band energies, 5 runs (4 atoms, 9×9×9 k-mesh): from 5 s (bands at 56 k-points) to 13 s (bands at 320 k-points) on 4 vCPUs, summing to 42 s.", "BoltzTraP2, band interpolation and Boltzmann transport, 3 runs (4 atoms, 5 bands): from 9 s (120 irreducible k-points) to 10 s (56 irreducible k-points) on 4 vCPUs (AMD EPYC), summing to 28 s.", "Together these used 4.7 vCPU-minutes."]}}